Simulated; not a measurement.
{"formula": "Li10PbSi2O10", "space_group": "C2/m", "property": "electronic permittivity and Born charges", "method": {"name": "HSE06 perturbation theory, with the ions held, on the structure from r²SCAN", "program": "dft", "known_error": "In our tests of HSE06 on 19 crystals without moments, the electronic permittivity was typically 2% from the measured one, and at worst 35% too low."}, "notes": ["The indices and the reflectance, at normal incidence, hold well below the gap and above the vibrations, and the polarisability is by Clausius and Mossotti's relation. A single permittivity is a mean over directions, and the single index and the reflectance follow from the mean electronic permittivity. The principal indices are listed lowest first, and the birefringence is their spread.", "Tensors have x along a and y in the plane of a and b, and a Born tensor is that of the atom at its site's listed position, with a row for each direction of the field. An element's sites are numbered in the structure's order.", "The structure's stability wasn't tested in HSE06.", "The values leave out spin–orbit coupling.", "The remaining notes are on the crystal's structure and ground state.", "The gap in r²SCAN is typically 20 to 30% too narrow, by our tests.", "With spin–orbit coupling a gap in r²SCAN is usually too narrow, so it needn't be nearer the real one than the gap without."], "structure": {"cell": {"a": 29.727, "b": 6.039, "c": 5.116, "beta": 99.46}, "sites": [["Li", "4i", 0.0078, 0, 0.7602], ["Li", "4i", 0.1761, 0, 0.4298], ["Li", "4i", 0.2298, 0, 0.1358], ["Li", "4i", 0.368, 0, 0.5137], ["Li", "8j", 0.0641, 0.214, 0.2298], ["Li", "8j", 0.1318, 0.2801, 0.0376], ["Li", "8j", 0.1949, 0.2586, 0.793], ["Pb", "4i", 0.461, 0, 0.2118], ["Si", "4i", 0.1005, 0, 0.6956], ["Si", "4i", 0.2807, 0, 0.6882], ["O", "4g", 0, 0.2501, 0], ["O", "4i", 0.0506, 0, 0.5031], ["O", "4i", 0.0946, 0, 0.01], ["O", "4i", 0.2277, 0, 0.739], ["O", "4i", 0.2856, 0, 0.3762], ["O", "4i", 0.4082, 0, 0.8566], ["O", "8j", 0.1298, 0.2186, 0.6437], ["O", "8j", 0.1937, 0.2741, 0.1756]], "relaxed_in": "r²SCAN", "starting_structure": "a calculated one from the Materials Project"}, "values": {"electronic_permittivity": 2.98, "refractive_index": 1.73, "principal_refractive_indices": [1.7, 1.718, 1.758], "birefringence": 0.057, "reflectance_below_the_gap": 0.071, "electronic_polarisability_Å3_per_formula_unit": 21.5, "electronic_permittivity_tensor": [[2.95, 0, 0.02], [0, 2.89, 0], [0.02, 0, 3.09]], "born_charges_e": [{"site": "Li1", "mean": 1.06, "tensor": [[0.86, 0, -0.03], [0, 1.3, 0], [0.07, 0, 1.01]]}, {"site": "Li2", "mean": 1.19, "tensor": [[1.34, 0, -0.05], [0, 1.13, 0], [-0.01, 0, 1.09]]}, {"site": "Li3", "mean": 1.07, "tensor": [[1.05, 0, 0], [0, 1.09, 0], [0.07, 0, 1.07]]}, {"site": "Li4", "mean": 1.17, "tensor": [[1.29, 0, 0.05], [0, 1.08, 0], [0.05, 0, 1.15]]}, {"site": "Li5", "mean": 0.99, "tensor": [[0.78, -0.13, 0.01], [-0.13, 1.05, -0.14], [-0.12, -0.13, 1.15]]}, {"site": "Li6", "mean": 0.99, "tensor": [[1.13, -0.06, 0.05], [0.04, 0.94, 0.11], [0.13, 0.03, 0.9]]}, {"site": "Li7", "mean": 1.03, "tensor": [[1.18, -0.03, 0.02], [0.02, 0.92, 0.03], [-0.01, -0.05, 1.0]]}, {"site": "Pb", "mean": 2.28, "tensor": [[2.21, 0, -0.14], [0, 2.01, 0], [-0.38, 0, 2.63]]}, {"site": "Si1", "mean": 2.72, "tensor": [[2.57, 0, -0.02], [0, 2.96, 0], [-0.19, 0, 2.62]]}, {"site": "Si2", "mean": 3.0, "tensor": [[3.21, 0, 0.04], [0, 2.96, 0], [0.12, 0, 2.85]]}, {"site": "O1", "mean": -1.99, "tensor": [[-1.77, 0, 0.74], [0, -2.28, 0], [0.79, 0, -1.91]]}, {"site": "O2", "mean": -1.8, "tensor": [[-1.7, 0, -0.24], [0, -1.82, 0], [-0.25, 0, -1.87]]}, {"site": "O3", "mean": -1.78, "tensor": [[-1.47, 0, 0.25], [0, -1.76, 0], [0.33, 0, -2.1]]}, {"site": "O4", "mean": -1.83, "tensor": [[-2.53, 0, 0.06], [0, -1.48, 0], [0.01, 0, -1.5]]}, {"site": "O5", "mean": -1.78, "tensor": [[-1.69, 0, 0.13], [0, -1.46, 0], [0.11, 0, -2.19]]}, {"site": "O6", "mean": -1.99, "tensor": [[-1.94, 0, -0.74], [0, -1.46, 0], [-0.54, 0, -2.57]]}, {"site": "O7", "mean": -1.84, "tensor": [[-1.94, -0.2, 0.05], [-0.29, -2.02, 0.07], [0.14, 0.15, -1.56]]}, {"site": "O8", "mean": -1.84, "tensor": [[-1.86, -0.22, -0.16], [-0.22, -2.02, -0.26], [-0.23, -0.23, -1.64]]}]}, "ground_state": {"method": "r²SCAN", "program": "dft", "energy_above_hull_meV_per_atom": 2, "magnetic_order": "none"}, "run_times": {"this_property": ["HSE06 single point (46 atoms, 9 k-points): 13 s on 16 vCPUs (AMD EPYC).", "HSE06 DFPT permittivity and Born charges with their ground state (46 atoms, 9 k-points, further k-points of its own for the field's response): 4.1 min on 16 vCPUs (Intel Xeon).", "Together these used 69 vCPU-minutes."]}}